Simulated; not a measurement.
{"formula": "NiO2", "space_group": "P-3m1", "property": "point defect", "of": {"defect": "interstitial Li"}, "method": {"name": "r²SCAN+rVV10 supercell at one k-point, searched from several starting structures in PBEsol, corrected for its size, and set against HSE06's band edges", "program": "VASP 6.6.1, with our DFT code for the band edges and the permittivity, and pydefect 0.10.1 for the correction", "known_error": "This sort of defect wasn't checked systematically, but donors' levels deeper than 0.1 eV were 0.4 eV from measured ones on average, and anion vacancies' 0.6 eV; formation energies were 0.5 eV off for Schottky and Frenkel pairs, nearly all in halides, and a like calculation of neutral oxygen vacancies was 0.8 eV off."}, "notes": ["Charges from +1 to −1 were calculated, in a supercell of 72 atoms whose images lie 9.6 Å apart. There, at one mean-value k-point, away from Γ, VASP relaxed nine defect structures with PBEsol, and then, with r²SCAN+rVV10, the best at each charge that the defect held. A relaxation stops, often at its first step in the second functional, once it is predicted to gain under 4 meV more in the first or 8 meV in the second, and that gain is counted. One that runs out of steps may have up to 50 meV left. The size correction (after Kumagai and Oba) uses a static permittivity of 4.5 to 17.9 by axis.", "By these energies the crystal can't form from O₂ at 1000 K and 1 bar (−1.10 eV for O), so, of the growths that its competing phases allow, the one that needs the least of that gas is taken, whether or not it is the best. These energies put the crystal 8 meV per atom above its competing phases of other formulas, which is within the functional's error, so it is taken as level with them, which narrows the chemical potentials' range or fixes them. From its element at 0 K, whatever else that would form, it costs 4.07 eV less.", "This method can miss carriers that trap themselves on low-spin Co in its oxides, so it may miss one on Ni here, and a shallow level may in truth be deep.", "Only the nearest neighbours are listed, so longer bonds may be left out. The host's Ni may turn high-spin beside a defect, which wasn't sought, so lower states may have been missed. In such a compound of Ni, HSE06's gap may be too wide as well as too narrow, and the levels' depths err with it. The edges' error also passes into the formation energies of charged states, and of those with a shallow or localised carrier.", "The remaining notes are on the crystal's structure and ground state.", "The gap in r²SCAN+rVV10 is typically 20 to 30% too narrow, by our tests."], "values": {"host_band_gap_eV": 2.48, "stable_charges": [1, 0], "transition_levels": [{"charges": "+1/0", "above_valence_band_eV": 2.4, "below_conduction_band_eV": 0.09, "kind": "shallow donor"}], "formation_energy_with_fermi_level_at_valence_band_top_eV": {"+1": -1.44, "0": 0.96}, "formation_energy_with_fermi_level_in_mid_gap_eV": -0.2, "growth_for_these_energies": {"chemical_potentials_from_elements_at_0_K_eV": {"Li": -4.07}, "in_equilibrium_with": ["the phases into which the crystal would decompose, in its place", "solid Ni₂O₃ (structure by analogy)", "solid LiNi₂O₄ from the Materials Project"]}}, "structure": {"cell": {"a": 2.772, "c": 4.335}, "sites": [["Ni", "1a", 0, 0, 0], ["O", "2d", "1/3", "2/3", 0.2168]], "relaxed_in": "r²SCAN+rVV10", "starting_structure": "a calculated one from the Materials Project"}, "ground_state": {"method": "r²SCAN+rVV10", "program": "our DFT code", "energy_above_hull_meV_per_atom": 19, "magnetic_order": "none"}, "notes_on_the_results": {"notes": ["Aligned by the mean electrostatic potential, HSE06's valence-band top lies 0.80 eV below r²SCAN+rVV10's, and its conduction-band bottom 0.49 eV above r²SCAN+rVV10's, whose gap is 1.19 eV with the supercell's settings. Unless it is said below, a deep level stays put while those edges move, so its depth changes by that edge's shift.", "The level (+1/0) is shallow: no deeper state of its electron was found by a search that began in PBEsol, and a hydrogen-like model with a calculated band mass of 0.8 free-electron masses binds it by roughly 0.086 eV.", "At a charge of +1, it has 6 O at 2.04 Å and 2 Ni at 2.37 Å.", "With the Fermi level less than 1.44 eV above the valence-band top its energy is below zero, so it would form until it had pushed the Fermi level back."]}, "run_times": {"this_property": ["Our DFT code, r²SCAN single point, 2 runs (3 atoms): 4 s (384 k-points) and 4 s (1,521 k-points) on 4 vCPUs (AMD EPYC).", "Our DFT code, r²SCAN single point with band energies, 3 runs (3 atoms): from 4 s (384 k-points, bands at 256 k-points) to 4 s (756 k-points, bands at 4 k-points) on 4 vCPUs (AMD EPYC), summing to 12 s.", "Our DFT code, HSE06 single point with band energies (3 atoms, 600 k-points, bands at 5 k-points): 29 s on 16 vCPUs (AMD EPYC).", "Our DFT code, r²SCAN DFPT Γ-point phonons, permittivity and Born charges with their ground state (3 atoms, 847 k-points, further k-points of its own for the field's response): 17 s on 4 vCPUs (AMD EPYC).", "pydefect, finite-size charge corrections, 9 runs: 2 to 3 s each on 4 vCPUs, summing to 19 s.", "Its runs, timed or not, include those on the perfect crystal, and any on an element, but not those behind its hull of competing phases."]}}